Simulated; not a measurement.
{"formula": "HfRh", "space_group": "Pm-3m", "property": "relaxed structure and ground state", "method": {"name": "r²SCAN", "program": "dft", "spin_orbit_shift_from": {"band gap": "r²SCAN+SOC", "formation energy": "r²SCAN+SOC"}, "in_general": "The crystal is relaxed with density functional theory in a plane-wave PAW code, using r²SCAN, a meta-GGA functional, with spin. DFT starts from a learned potential's guess (PET-MAD or PET-OMat) where that lies near the starting structure, and from the starting structure too where the guess goes far. A few collinear magnetic orders are tried wherever a moment survives, and the relaxation keeps the starting symmetry unless such an order lowers it. All this is at 0 K, for perfectly ordered crystals, without zero-point energy, spin–orbit coupling, a Hubbard U or long-range dispersion forces.", "caveats": ["In tests, the formation energies of hafnium's oxides and nitrides differed by up to 0.07 eV per atom between programs that used the same functional."]}, "structure": {"cell": {"a": 3.254}, "sites": [["Hf", "1a", 0, 0, 0], ["Rh", "1b", 0.5, 0.5, 0.5]], "relaxed_in": "r²SCAN", "starting_structure": "a measured one from the Crystallography Open Database", "before_relaxation": {"space_group": "Pm-3m", "cell": {"a": 3.227}, "sites": [["Hf", "1a", 0, 0, 0], ["Rh", "1b", 0.5, 0.5, 0.5]]}}, "values": {"volume_Å3_per_atom": 17.22, "density_g_per_cm3": 13.56, "formation_energy_eV_per_atom": -0.875, "cohesive_energy_eV_per_atom": 6.78, "band_gap_eV": 0.0, "formation_energy_with_spin_orbit_eV_per_atom": -0.882, "band_gap_with_spin_orbit_eV": 0.0, "magnetic_order": "none"}, "measured": ["Measured at an unlisted temperature: a = 3.227 Å (Zeitschrift für Metallkunde 55, 704, 1964; COD 1522742). The relaxed volume is 2.5% larger."], "notes_on_the_results": {"notes": ["Relaxed HfRh: space group Pm-3m, 2 atoms in the primitive cell, 17.22 Å³ per atom, 13.56 g/cm³", "Neighbours: Hf has 8 Rh at 2.82 Å and 6 Hf at 3.25 Å. Rh has 8 Hf at 2.82 Å and 6 Rh at 3.25 Å.", "Formation energy: −0.875 eV per atom, from hcp Hf (space group P6_3/mmc) and fcc Rh (space group Fm-3m).", "Magnetism: no moments. No lower state came from starting with parallel or opposed spins.", "Band gap (r²SCAN): none, so it is a metal. The density of states at the Fermi level, averaged over about 0.1 eV, is 0.86 per eV per atom.", "In r²SCAN it is a metal with spin–orbit coupling and without it. The coupling raises the density of states at the Fermi level by 0.02 per eV per atom, to 0.88.", "In r²SCAN the coupling lowers the formation energy by 0.007 eV per atom, to −0.882."]}, "run_times": {"this_calculation": ["r²SCAN single point, 9 runs: from 1 s (2 atoms, 1,458 k-points, light settings) to 24 s (4 atoms, 1,024 k-points, spin-polarised, light settings) on 4 vCPUs (AMD EPYC), summing to 61 s.", "r²SCAN relaxation, 2 runs (2 atoms): 6 s (2,916 k-points, 5 steps) and 10 s (6,912 k-points, 4 steps) on 4 vCPUs (AMD EPYC).", "r²SCAN single point with band energies (2 atoms, 1,372 k-points, bands at 204 k-points): 2 s on 4 vCPUs (AMD EPYC 9R45).", "r²SCAN single point with density of states (2 atoms, 4,000 k-points): 5 s on 4 vCPUs (Intel Xeon 6975P-C).", "r²SCAN+SOC single point with density of states (2 atoms, 4,000 k-points): 16 s on 4 vCPUs (AMD EPYC 9R45).", "Together these used 6.7 vCPU-minutes."]}}